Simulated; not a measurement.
{"formula": "MnTi(BO3)2", "space_group": "R-3", "property": "relaxed structure and formation energy", "method": {"name": "r²SCAN+U (U = 1.7 eV on Mn and 1.4 eV on Ti)", "program": "dft", "known_error": "On oxides and halides with a U in our tests, it missed measured formation enthalpies by 0.03 eV per atom and volumes by 1% on average. Its competing phases and elements may have used any of our builds. Put on one zero, their energies agreed within 0.13 meV per atom in nine of ten, but about one magnetic run in fifty ended in another state."}, "notes": ["A learned potential took the relaxation's first steps, and DFT finished it. No distortion of lower symmetry was looked for, except any that an order of spins or orbitals brings, so the crystal may be unstable against one.", "The hull is built from a list of measured and predicted phases of these elements, in the same method. Most of those were relaxed by a learned potential and then loosely by DFT, which in a few left the potential's cell as it was.", "The energies of the metals with a U, and of O₂, F₂ and Cl₂, each have a shift that is fitted to measured formation enthalpies.", "The formation energy is relative to Mn's fitted energy, Ti's fitted energy, α-rhombohedral B and O₂'s fitted energy.", "Our list of phases has no other structure of this formula, so none was compared.", "Its gap is called direct or indirect in the zone of the magnetic cell, which is twice as large as the crystal's primitive cell and folds its bands.", "In our tests on oxides of divalent Mn or Ni, the gap in r²SCAN with a U was mostly too narrow, by up to 1.8 eV.", "r²SCAN+U can choose the wrong magnetic order, or give one to a crystal that really has none."], "caution": "Some of these results are doubtful; see the notes after them.", "values": {"formation_energy_eV_per_atom": -2.764, "energy_above_hull_meV_per_atom": 4, "band_gap_eV": 2.35, "gap_is_direct": false, "least_direct_gap_eV": 2.37, "density_g_per_cm3": 3.82, "volume_Å3_per_atom": 9.58, "magnetic_order": "antiferromagnetic", "kind_of_order_is_decided_in_this_method": false, "net_moment_μB_per_formula_unit": 0.0, "dimensions_of_bonding": 3, "is_polar": false, "nearest_neighbours_Å": {"B–O": 1.38, "Ti–O": 1.97, "Mn–O": 2.21}, "neighbours": {"Mn": "6 O at 2.21 Å [MnO₆ octahedron]", "Ti": "6 O at 1.97 Å [TiO₆ octahedron]", "B": "3 O at 1.38 Å", "O": "1 B at 1.38 Å, 1 Ti at 1.97 Å (B–O–Ti 123°) and 1 Mn at 2.21 Å"}, "shortest_distances_of_other_pairs_Å": {"Mn–Ti": 3.69}, "lowest_mixture_of_other_formulas": [{"formula": "MnB4O7", "space_group": "Pbca", "share_of_atoms": 0.6, "formation_energy_eV_per_atom": -2.604, "structure_is_from": "the Materials Project"}, {"formula": "MnTiO3", "space_group": "R-3", "share_of_atoms": 0.25, "formation_energy_eV_per_atom": -2.84, "structure_is_from": "the Materials Project"}, {"formula": "TiO2", "space_group": "I4_1/amd", "share_of_atoms": 0.15, "formation_energy_eV_per_atom": -3.301, "structure_is_from": "the Materials Project"}], "energy_above_that_mixture_meV_per_atom": 4}, "structure": {"cell": {"a": 4.715, "c": 14.923}, "sites": [["Mn", "3a", 0, 0, 0], ["Ti", "3b", 0, 0, 0.5], ["B", "6c", 0, 0, 0.2437], ["O", "18f", 0.027, 0.3044, 0.2444]], "relaxed_in": "r²SCAN+U (U = 1.7 eV on Mn and 1.4 eV on Ti)", "before_relaxation": {"source": "a calculated one from the Open Quantum Materials Database", "space_group": "R-3", "cell": {"a": 4.718, "c": 14.782}, "sites": [["Mn", "3a", 0, 0, 0], ["Ti", "3b", 0, 0, 0.5], ["B", "6c", 0, 0, 0.244], ["O", "18f", 0.0248, 0.304, 0.2451]]}}, "notes_on_the_results": {"notes": ["The lowest orders that were compared lie within 1 meV per magnetic atom of each other, so in this method the crystal would order only below about 10 K, if at all, unless other pairs of spins couple more strongly.", "Through its 6 O, Mn shares corners with 6 Ti and 6 B. Through its 6 O, Ti shares corners with 6 Mn and 6 B. Through its 3 O, B shares corners with 3 Mn and 3 Ti.", "The TiO₂ in the mixture lies 8 meV per atom below its usual form, which is in space group P4_2/mnm (COD 9001681).", "The magnetic order is undecided, since the lowest states are too close to rank with confidence.", "The gap depends on the order: in r²SCAN+U and on the same k-points, another state, with a net moment of 5.0 μB per formula unit, has a gap that is 0.14 eV narrower.", "Occupations of the d shells' natural orbitals, out of 1 for each spin, with U = 1.7 eV on Mn and 1.4 eV on Ti: Mn, majority 1.00 × 3, 0.98 × 2 and minority 0.08 × 2, 0.02, 0.01 × 2; Ti, 0.29 × 2, 0.16, 0.14 × 2 in both spins."]}, "run_times": {"relaxation_and_ground_state": ["The learned potential PET-OMat, first guess at the structure, which DFT may not use (10 atoms): 9 s on 4 vCPUs (Intel Xeon).", "r²SCAN+U single point, 5 runs (spin-polarised): from 4 s (10 atoms, 108 k-points, light settings) to 7 s (10 atoms, 100 k-points) on 4 vCPUs (AMD EPYC), summing to 24 s.", "r²SCAN+U single point, 5 runs (spin-polarised): from 7 s (10 atoms, 448 k-points) to 23 s (20 atoms, 256 k-points) on 16 vCPUs (AMD EPYC), summing to 54 s.", "r²SCAN+U relaxation (10 atoms, 100 k-points, spin-polarised, 5 steps): 7 s on 16 vCPUs (AMD EPYC).", "r²SCAN+U single point with band energies, 2 runs (20 atoms, 256 k-points, spin-polarised): 29 s (bands at 75 k-points) and 32 s (bands at 192 k-points) on 16 vCPUs (AMD EPYC).", "Together these used 35 vCPU-minutes."]}}